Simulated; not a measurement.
{"formula": "C22H30CuN4O14S2", "space_group": "P-1", "property": "refractive index and optical absorption", "method": {"name": "r²SCAN+rVV10 by independent particles, moved to HSE06's gap, without excitons, local fields, phonons or spin–orbit coupling", "program": "dft", "known_error": "We have no test on magnets, and in our tests on 54 other crystals with direct gaps over 1.2 eV, it missed the refractive index measured below the gap by 3% on average."}, "notes": ["In a magnet one shift for all transitions is crude, and those within an ion's own shell, which colour many such crystals, are missing. Local fields, which are strong in a molecule or a molecular ion, would lower the index most along its bonds, and can halve the birefringence, though they hardly changed a carbonate's.", "The onsets share the error of HSE06's gap. In our tests on nine magnetic oxides of copper, HSE06's gap was always wider than the measured one, by 1.4 eV on average.", "The remaining notes are on the crystal's structure and ground state.", "r²SCAN binds monovalent Cu in oxides too weakly against divalent Cu and the metal, by about 0.1 eV for each Cu atom in our test against measurement. So it makes Cu₂O unstable against CuO and Cu, though the real one is stable.", "Without a U, the gap in r²SCAN+rVV10 of a compound with moments on an open d shell can be several times too narrow.", "r²SCAN+rVV10 can choose the wrong magnetic order, or give one to a crystal that really has none."], "caution": "The crystal's structure or ground state is in some doubt; see the notes after the results.", "structure": {"cell": {"a": 7.467, "b": 9.966, "c": 10.589, "alpha": 108.26, "beta": 109.55, "gamma": 101.4}, "sites": [["N", "2i", 0.1672, 0.2164, 0.0751], ["N", "2i", 0.2618, 0.9653, 0.074], ["H", "2i", -0.0054, 0.2299, 0.8839], ["H", "2i", 0.002, 0.6822, 0.3146], ["H", "2i", 0.0377, 0.6479, 0.6206], ["H", "2i", 0.1395, 0.5379, 0.6739], ["H", "2i", 0.1536, 0.3284, 0.6178], ["H", "2i", 0.174, 0.5005, 0.9696], ["H", "2i", 0.1651, 0.7797, 0.8801], ["H", "2i", 0.2585, 0.8924, 0.3841], ["H", "2i", 0.2742, 0.1465, 0.7726], ["H", "2i", 0.306, 0.9127, 0.6242], ["H", "2i", 0.3245, 0.6762, 0.6018], ["H", "2i", 0.3334, 0.7668, 0.4128], ["H", "2i", 0.4456, 0.6409, 0.2289], ["H", "2i", 0.4575, 0.6984, 0.9684], ["H", "2i", 0.5385, 0.4981, 0.38], ["Cu", "1a", 0, 0, 0], ["C", "2i", 0.1177, 0.2931, 0.9924], ["C", "2i", 0.2171, 0.445, 0.0421], ["C", "2i", 0.2835, 0.8431, 0.9903], ["C", "2i", 0.3213, 0.2881, 0.2097], ["C", "2i", 0.3685, 0.5211, 0.1841], ["C", "2i", 0.3889, 0.1988, 0.2988], ["C", "2i", 0.4037, 0.1145, 0.8177], ["C", "2i", 0.4093, 0.0541, 0.209], ["C", "2i", 0.4211, 0.4417, 0.2691], ["C", "2i", 0.4217, 0.984, 0.7336], ["C", "2i", 0.4486, 0.7992, 0.0403], ["O", "2i", 0.0152, 0.0468, 0.2378], ["O", "2i", 0.1325, 0.3795, 0.7035], ["O", "2i", 0.1664, 0.6334, 0.6617], ["O", "2i", 0.1788, 0.2942, 0.4434], ["O", "2i", 0.233, 0.7846, 0.3393], ["O", "2i", 0.2857, 0.0853, 0.4694], ["O", "2i", 0.4358, 0.7129, 0.5738], ["S", "2i", 0.1982, 0.1503, 0.3684]], "relaxed_in": "r²SCAN+rVV10", "starting_structure": "a measured one from the Crystallography Open Database"}, "values": {"refractive_index_at_long_wavelengths": 1.67, "electronic_permittivity": 2.78, "refractive_index_at_589_nm": 1.69, "refractive_index_at_589_nm_by_polarisation": {"at 35° from a": 1.58, "at 14° from b": 1.74, "at 53° from c": 1.75}, "birefringence_at_long_wavelengths": 0.164, "birefringence_at_589_nm": 0.174, "abbe_number": 41, "onset_of_direct_absorption_at_1_per_μm_eV": 5.25, "onset_above_band_gap_eV": 1.15, "onset_of_direct_absorption_at_10_per_μm_eV": 6.23, "direct_absorption_at_589_nm_per_μm": 0, "efficiency_of_an_ideal_solar_cell_0.5_μm_thick_by_direct_absorption_percent": 0.0}, "ground_state": {"method": "r²SCAN+rVV10", "program": "dft", "energy_above_hull_meV_per_atom": 190, "magnetic_order": "ferromagnetic", "kind_of_order_is_decided_in_this_method": false}, "notes_on_the_results": {"notes": ["Every transition is moved up by 2.13 eV, which makes the least direct gap 4.30 eV, as in HSE06. The band gap in HSE06 is 4.09 eV, and without a phonon or the flip of a spin nothing is absorbed between the two.", "The transition across r²SCAN+rVV10's least direct gap, at Γ, is forbidden or nearly so: its Kane energy 2|p|²/m is under 0.01 eV. The first transition at that point whose mean Kane energy is 1 eV or more lies 1.97 eV higher.", "Direct absorption that is under 1 per μm, but can still matter in a thick piece, begins at the least direct gap of 4.30 eV.", "Some polarisation reaches 1 per μm at 4.88 eV, and each has done so by 5.31 eV. But they don't all reach it at once until 5.80 eV.", "Up to 11 eV, the mean ε₂, smoothed by 0.1 eV, has peaks of 3.2 at 6.8 eV and 4.1 at 7.4 eV.", "The remaining notes are on the crystal's structure and ground state.", "The magnetic order is undecided, since the lowest states are too close to rank with confidence. The spins lie 7.5 Å or more apart and hardly couple, so they would be paramagnetic at all but the lowest temperatures."]}, "run_times": {"this_property": ["HSE06 single point with band energies (73 atoms, 12 k-points, bands at 9 k-points, spin-polarised): 94 s on 32 vCPUs (Intel Xeon).", "r²SCAN+rVV10 single point with independent-particle optics (73 atoms, 72 k-points, 294 bands, k·p interpolation between the k-points, spin-polarised): 6.7 min on 16 vCPUs (Intel Xeon).", "r²SCAN+rVV10 single point with independent-particle optics (73 atoms, 72 k-points, 1 k-point for the optics, 93 empty bands, spin-polarised): 4.6 min on 16 vCPUs (Intel Xeon).", "Together these used 3.9 vCPU-hours."]}}